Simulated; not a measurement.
{"formula": "Mg5Ag6Ge", "space_group": "Immm", "property": "optical response and colour of a metal", "method": {"name": "r²SCAN", "program": "dft", "known_error": "In our tests on 21 metals, its reflectance near 633 nm missed the measured one by 4 percentage points in the median, but by 19 to 28 in copper, TiN and AuAl₂, and in an earlier test by 38 in VN."}, "notes": ["The spectrum is that of independent particles, without local fields or spin–orbit coupling. The free electrons' damping isn't calculated, but taken as 0.1 eV. The transitions between bands are smeared by 0.1 eV, and their lifetimes, which would smooth peaks and dips, are left out.", "A reflectance is a flat surface's at normal incidence, and the colour is that of its mirror reflection in daylight. They and ε are means over polarisations. The film is free-standing and has that mean ε, and the sunlight is AM1.5G. The sphere is far smaller than the wavelength, and a value for a range is a mean over photon energy. The dip is the lowest clear local minimum from 390 to 750 nm, and its place is only rough.", "r²SCAN puts the filled d bands of Ag too high, so any transitions from them begin too low, in a true metal by some tenths of an eV.", "The lowest plasmon is taken as the first energy at which ε₁ rises through zero with an ε₂ under 2, or under 5 if that zero is sharp. The strongest peak of energy loss can lie far higher. Over 8 eV ε₁ often grazes zero, so the plasmon can be many eV wide, and another zero could have counted. Its energy hasn't been tested against measurement."], "structure": {"cell": {"a": 4.611, "b": 6.673, "c": 13.941}, "sites": [["Mg", "2a", 0, 0, 0], ["Mg", "4i", 0, 0, 0.3306], ["Mg", "4j", 0.5, 0, 0.1661], ["Ag", "4h", 0, 0.2476, 0.5], ["Ag", "8l", 0, 0.2514, 0.1664], ["Ge", "2d", 0.5, 0, 0.5]], "relaxed_in": "r²SCAN", "starting_structure": "a calculated one from the Alexandria database"}, "values": {"unscreened_plasma_energy_of_free_electrons_eV": 6.11, "least_unscreened_plasma_energy_over_polarisations_eV": 5.72, "polarisation_of_plasmon_and_onset": "along a", "lowest_plasmon_eV": 9.07, "interband_onset_eV": null, "reflectance_percent": {"450 nm": 72, "550 nm": 70, "633 nm": 74, "650 nm": 74}, "permittivity_at_633_nm": {"ε1": -18, "ε2": 19}, "dip_in_reflectance": {"wavelength_nm": 520, "reflectance_percent": 69}, "interband_ε2": {"0.5 eV": 101, "0.75 eV": 54, "1 eV": 34, "1.25 eV": 30, "1.5 eV": 27, "2 eV": 18, "3 eV": 8.8, "5 eV": 2.3}, "plasmonic_quality_−ε1/ε2_at_633_nm": 0.94, "colour_CIELAB": {"L*": 87, "a*": 3, "b*": -1, "C*": 3}, "sunlight_absorbed_by_an_opaque_piece_percent": 24, "daylight_through_a_10_nm_film_percent": 22, "width_of_hyperbolic_range_eV": 0.0, "absorption_of_a_small_sphere_in_water_um2_per_um3": {"400 to 700 nm": 12, "700 to 1350 nm": 3.3}, "mean_interband_ε2_from_800_to_2500_nm": 43}, "ground_state": {"method": "r²SCAN", "program": "dft", "energy_above_hull_meV_per_atom": 75, "magnetic_order": "none"}, "notes_on_the_results": {"notes": ["The free electrons' plasma energy is 6.11 eV (6.7 along a, 5.9 along b and 5.7 along c). The plasmon is given for light polarised along a, where the crystal conducts best. With the transitions between bands, the lowest plasmon lies at 9.07 eV, where that polarisation's ε₁ rises through zero and ε₂, with the free electrons' part, is 1.3.", "For light polarised along a, the ε₂ of the transitions between bands is already over 1 at 0.3 eV, the lowest energy that is looked at, so no onset is given. A clear window, in which it stays under 1 just above the plasmon, is looked for only where the plasmon lies under 5 eV.", "At 633 nm, depending on the polarisation, it reflects 72% along a, 74% along b and 76% along c, a contrast of 4 points.", "Between 0.5 and 5 eV, a small sphere of it in water absorbs with its most prominent peak at 4.90 eV, where its cross-section for each volume is 211 μm² per μm³ and ε is −3.2 + 2.3i for the polarisation that absorbs most. The sphere's plasmon needs ε₁ near −3.5 and a small ε₂."]}, "run_times": {"this_property": ["r²SCAN single point with independent-particle optics (12 atoms, 320 k-points, 160-point k-mesh for the optics, 155 bands, k·p interpolation between the k-points): 3.0 min on 4 vCPUs (AMD EPYC)."]}}